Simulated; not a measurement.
{"formula": "BiSb2Te4", "space_group": "R-3m", "property": "surface energy and work function", "of": {"face": "(1 0 -1 1)", "termination": "Te, with Sb at 1.14 Å, Te at 2.25 Å and Bi at 3.36 Å beneath it as cut"}, "method": {"name": "r²SCAN+rVV10 on a slab", "program": "dft", "known_error": "In our r²SCAN tests, work functions were 0.2 eV too low on average and up to 0.7 (37 faces of 16 crystals), and five elements' mean surface energies within 21% of measurement; compounds' are untested."}, "notes": ["The surface stress is rough: in our test on one face of a metal, it went from 0.8 to 1.9 N/m with the mesh and the thickness.", "Layers, chains or molecules can stay where the learned potential left them, with forces under the limit, so the outer atoms' moves are unsure.", "The cut isn't flat, but goes round some atoms.", "The cut breaks 6.8 Sb–Te (3.02 to 3.24 Å) and 3.4 Bi–Te (3.16 Å) bonds per nm², for the two new faces together.", "The slab is bare and stoichiometric. A learned potential (PET-OMat) chose its cut and starting positions, from which r²SCAN+rVV10 relaxed it. A reconstruction may have been missed, and no other thickness was tried.", "The values leave out spin–orbit coupling."], "structure": {"cell": {"a": 4.507, "c": 39.151}, "sites": [["Bi", "3a", 0, 0, 0], ["Sb", "6c", 0, 0, 0.4283], ["Te", "6c", 0, 0, 0.134], ["Te", "6c", 0, 0, 0.2875]], "relaxed_in": "r²SCAN+rVV10", "starting_structure": "a calculated one from the Alexandria database", "slab": {"atoms": 28, "thickness_A": 15.5, "surface_cell": {"a": 4.51, "b": 13.31, "gamma": 99.7}}}, "values": {"surface_energy_J_per_m2": 0.37, "work_function_eV": 4.5, "tensile_surface_stress_averaged_over_directions_N_per_m": 0.7, "outer_atoms_move_out_from_slab_middle_A": {"Te": -0.66}}, "ground_state": {"method": "r²SCAN+rVV10", "program": "dft", "energy_above_hull_meV_per_atom": 78, "magnetic_order": "none"}, "notes_on_the_results": {"notes": ["Another cut of this face gives 0.33 J/m²."]}, "run_times": {"this_property": ["The learned potential PET-OMat, first guess at the structure, which DFT may not use (7 atoms): 15 s on 4 vCPUs (AMD EPYC).", "The learned potential PET-OMat, screening and relaxations of candidate slabs, 3 runs (at most 112 atoms): from 41 s (1 face) to 2.3 min (15 faces) on 16 vCPUs, summing to 4.1 min.", "r²SCAN+rVV10 relaxation in a fixed cell (7 atoms, 64 k-points, cell with vacuum, 5 steps): 10 s on 4 vCPUs (AMD EPYC 9R45).", "r²SCAN+rVV10 relaxation in a fixed cell, 3 runs (28 atoms, 24 k-points, cell with vacuum): from 50 s (7 steps) to 89 s (8 steps) on 16 vCPUs, summing to 3.6 min.", "r²SCAN+rVV10 single point, 4 runs: from 14 s (7 atoms, 144 k-points, cell with vacuum) to 3.8 min (28 atoms, 60 k-points, cell with vacuum) on 4 vCPUs, summing to 6.6 min.", "r²SCAN+rVV10 single point, 3 runs: from 32 s (7 atoms, 1,020 k-points) to 65 s (28 atoms, 60 k-points, cell with vacuum) on 16 vCPUs (AMD EPYC), summing to 2.6 min.", "Together these used 3.2 vCPU-hours.", "These runs were for 4 cuts of its faces together."]}}